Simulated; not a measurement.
{"formula": "C12H14N2O10U", "space_group": "P-1", "property": "spin–orbit splittings at the band edges", "method": {"name": "r²SCAN with spin–orbit coupling", "program": "dft", "known_error": "In our tests on 11 semiconductors with no atom heavier than tellurium, r²SCAN's split-off energies were typically 5% under the measured ones (in Carrier and Wei, arXiv:cond-mat/0403409), while its gaps are usually too narrow, and its spin splittings have had only one test against measurement (Sakano et al., arXiv:1205.3005)."}, "notes": ["The bands, and so the gap, were made self-consistent with spin–orbit coupling, with no atom moved.", "The crystal has an inversion, which with time reversal keeps every level twofold, so no band's spins are split.", "Coordinates of k are in the reciprocal axes of the conventional cell.", "The remaining notes are on the crystal's structure and ground state.", "The gap in r²SCAN+rVV10 is typically 20 to 30% too narrow, by our tests.", "With spin–orbit coupling a gap in r²SCAN+rVV10 is usually too narrow, so it needn't be nearer the real one than the gap without."], "caution": "The crystal's structure or ground state is in some doubt; see the notes after the results.", "structure": {"cell": {"a": 9.098, "b": 9.637, "c": 10.411, "alpha": 83.76, "beta": 64.99, "gamma": 85.32}, "sites": [["N", "2i", 0.0656, 0.2872, 0.4607], ["N", "2i", 0.3511, 0.4429, 0.1979], ["H", "2i", -0.0033, 0.0365, 0.2282], ["H", "2i", 0.0482, 0.4519, 0.7277], ["H", "2i", 0.097, 0.6319, 0.9973], ["H", "2i", 0.1091, 0.3772, 0.585], ["H", "2i", 0.0648, 0.4062, 0.0995], ["H", "2i", 0.1033, 0.2214, 0.9118], ["H", "2i", 0.1393, 0.7678, 0.8898], ["H", "2i", 0.1729, 0.7401, 0.3973], ["H", "2i", 0.18, 0.2777, 0.7471], ["H", "2i", 0.23, 0.8976, 0.5438], ["H", "2i", 0.2027, 0.4681, 0.1339], ["H", "2i", 0.3368, 0.4049, 0.7893], ["H", "2i", 0.366, 0.6052, 0.6079], ["H", "2i", 0.4792, 0.6163, 0.0873], ["U", "2i", 0.4213, 0.0409, 0.7803], ["C", "2i", 0.0146, 0.1075, 0.2938], ["C", "2i", 0.0791, 0.7681, 0.4987], ["C", "2i", 0.1109, 0.8563, 0.5799], ["C", "2i", 0.1668, 0.1622, 0.2514], ["C", "2i", 0.1857, 0.2545, 0.3376], ["C", "2i", 0.3058, 0.1179, 0.1211], ["C", "2i", 0.3341, 0.336, 0.2954], ["C", "2i", 0.4235, 0.1839, 0.4609], ["C", "2i", 0.4278, 0.481, 0.764], ["C", "2i", 0.436, 0.3129, 0.3655], ["C", "2i", 0.4451, 0.5918, 0.6627], ["C", "2i", 0.4693, 0.5314, 0.1676], ["O", "2i", 0.0525, 0.7059, 0.9489], ["O", "2i", 0.1066, 0.4917, 0.1119], ["O", "2i", 0.144, 0.4086, 0.6546], ["O", "2i", 0.1937, 0.2051, 0.819], ["O", "2i", 0.2744, 0.0769, 0.0252], ["O", "2i", 0.2839, 0.9115, 0.7924], ["O", "2i", 0.397, 0.0716, 0.4213], ["O", "2i", 0.4421, 0.1916, 0.572], ["O", "2i", 0.4322, 0.8432, 0.2288], ["O", "2i", 0.4477, 0.1222, 0.1147]], "relaxed_in": "r²SCAN+rVV10", "starting_structure": "a measured one from the Crystallography Open Database"}, "values": {"r²SCAN_gap_without_the_coupling_eV": 2.4, "r²SCAN_gap_with_the_coupling_eV": 2.18, "valence_top_at": "zone-boundary point k = (0, 0.5, 0)", "conduction_bottom_at": "zone-boundary point k = (0.5, 0.5, 0.5)", "valence_spin_splitting_meV": 0, "valence_spin_splitting_coefficient_α_eV_Å": 0, "conduction_spin_splitting_meV": 0, "conduction_spin_splitting_coefficient_α_eV_Å": 0}, "ground_state": {"method": "r²SCAN+rVV10", "program": "dft", "energy_above_hull_meV_per_atom": 170, "magnetic_order": "none"}, "notes_on_the_results": {"notes": ["Without the coupling, neither edge is a threefold level that lies clear of the other bands, so no split-off energy is given.", "The remaining notes are on the crystal's structure and ground state.", "Its volume ends 5% smaller than in the measured structure from which it began. The calculation leaves out thermal and zero-point expansion.", "The ground state's band edges weren't searched for again with spin–orbit coupling, so its gap with that may be too wide."]}, "run_times": {"this_property": ["r²SCAN single point, 2 runs (78 atoms): 14 s (18 k-points) and 30 s (48 k-points) on 16 vCPUs (AMD EPYC).", "r²SCAN single point with band energies, 2 runs (78 atoms, 18 k-points): 31 s (bands at 55 k-points) and 40 s (bands at 68 k-points) on 16 vCPUs (AMD EPYC).", "r²SCAN+SOC single point with band energies (78 atoms, 18 k-points, with a search for the band edges over many further k-points): 62 s on 16 vCPUs (AMD EPYC).", "Together these used 47 vCPU-minutes."]}}